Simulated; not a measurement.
{"formula": "Ca2CrRhO6", "space_group": "P2_1/c", "property": "orbital make-up of the electronic states", "method": {"name": "r²SCAN+U (U = 1 eV on Cr), with Löwdin's projections of the states", "program": "our DFT code", "known_error": "In our tests on eleven compounds of Cr to Ni, VASP's U, which acts on other orbitals than our DFT code's, gave the d states 1 to 9 points more of the valence edge, in one made the lowest empty state another band's, and moved the d states' centre up by up to 0.4 eV and the anion's p down by up to 0.6 in the five where those were compared, while another choice of orbitals often changes a share by 10 to 60% of itself."}, "notes": ["Our DFT code projects the states on free atoms' orbitals, made orthogonal by Löwdin's method, and our own script averages over energy, so counts and shares are approximate.", "A shell's centre is the mean energy of the middle 80% of its filled states, over all its element's atoms, and its marks are the means around their 10% and 90% points. Its count includes its share of the bonds, so a formally empty shell has one too.", "What a shell has below the lowest energy that is counted, as in the 2s bands of N, O and F, is left out, so its count can be short.", "Energies are from the Fermi level, and states are counted down to −12 eV. A shell may have gaps between its marks, so its centre is a mean and needn't be a level. Weight in a distant band can pull a mark far out, and the centre too.", "The U lowers the filled states of the shell that it acts on and raises the empty ones, so these figures depend on its size.", "Densities of states are of both spins, and are converged to about 5%, except beside narrow peaks and in dips. Those at the Fermi level are averaged over about 0.1 eV, so beside a steep edge they take in its tail.", "The rest of the states lies in shells that aren't named, such as most elements' outer s, or in no orbital, as between the atoms. Most metals' empty p shells aren't projected on, so their neighbours' counts and shares take in part of that weight.", "The empty d shell of Ca is projected on for the shares, and not for the counts.", "The d shell of Ca is wide enough to take in part of the neighbours' states, so its weight at the Fermi level can be too high.", "The remaining notes are on the crystal's structure and ground state.", "r²SCAN+U can choose the wrong magnetic order, or give one to a crystal that really has none."], "caution": "The crystal's structure or ground state is in some doubt; see the notes after the results.", "structure": {"cell": {"a": 5.302, "b": 5.453, "c": 9.228, "beta": 125.1}, "sites": [["Ca", "4e", 0.2612, 0.0531, 0.7492], ["Cr", "2a", 0, 0, 0], ["Rh", "2d", 0.5, 0, 0.5], ["O", "4e", 0.1607, 0.0234, 0.2472], ["O", "4e", 0.2426, 0.7055, 0.0446], ["O", "4e", 0.3411, 0.2003, 0.0449]], "relaxed_in": "r²SCAN+U (U = 1 eV on Cr)", "starting_structure": "a calculated one from the Alexandria database"}, "values": {"filled_shells": {"Cr 3d": {"electrons_per_atom": 4.0, "centre_eV": -3.12, "lower_mark_eV": -5.8, "upper_mark_eV": -0.4}, "Rh 4d": {"electrons_per_atom": 6.9, "centre_eV": -3.95, "lower_mark_eV": -6.4, "upper_mark_eV": -0.5}, "O 2p": {"electrons_per_atom": 5.0, "centre_eV": -3.36, "lower_mark_eV": -5.9, "upper_mark_eV": -1.1}}, "states_at_the_fermi_level_per_eV_per_atom": 0.38, "mean_states_per_eV_per_atom_in_ranges_from_the_fermi_level": {"−1.5 to 0 eV": 0.48, "−0.3 to 0 eV": 0.37, "0 to 0.3 eV": 0.36, "0 to 1.5 eV": 0.13}, "shares_at_the_fermi_level_percent": {"O 2p": 44, "Rh 4d": 36, "Cr 3d": 15, "Ca 3d": 2, "the rest": 3}, "states_at_the_fermi_level_per_eV_per_atom_of_its_element": {"Ca 3d": 0.039, "Cr 3d": 0.56, "Rh 4d": 1.37, "O 2p": 0.28}}, "ground_state": {"method": "r²SCAN+U", "program": "our DFT code", "energy_above_hull_meV_per_atom": 43, "magnetic_order": "ferrimagnetic"}, "notes_on_the_results": {"notes": ["Within 1.5 eV of the Fermi level the density of states, per eV and atom and averaged over about 0.1 eV, is highest (0.82) at −0.55 eV. It stays above half of that from −1.08 to −0.28 eV. Unaveraged, it is under 0.002, as in a gap or a very light band, from about +0.63 to +1.48 eV.", "The remaining notes are on the crystal's structure and ground state.", "The electrons with a U may settle in several states, and this is the lowest that a search found in this cell.", "The crystal comes out as a metal with its U, which suits insulators: a U favours moments, and an order of charges or orbitals that would open a gap can be missed.", "The ground state leaves out spin–orbit coupling, which is strong on Rh, and can change or remove the moments, and with them the order and any gap."]}, "run_times": {"this_property": ["Our DFT code, r²SCAN+U single point with density of states, 2 runs (20 atoms, 245 k-points, 1,404-point k-mesh for the density of states, spin-polarised): 84 s to 2.9 min each on 16 vCPUs.", "Of these, the runs added for the analysis of the shells (methods run: r²SCAN+U) used 22 vCPU-minutes.", "Of these, the runs added for the analysis of the Fermi level (methods run: r²SCAN+U) used 46 vCPU-minutes.", "A calculation may also rest on runs that weren't added for it."]}}